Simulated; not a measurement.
{"formula": "Sc5CoNi4", "space_group": "P4/mmm", "property": "Bader charges", "method": {"name": "r²SCAN, with Bader's analysis of the density", "program": "our DFT code", "known_error": "In our tests on over 100 crystals, our DFT code's and VASP's mean charges of an element differed by 0.01 e in the median, and by about 0.3 e at most, in perchlorates, where our DFT code's match a calculation with all the electrons."}, "notes": ["A Bader charge is not an oxidation state: in a salt it's usually smaller, and in an alloy it also counts how the atoms share the space.", "Our own script averages the atoms' charges, and gives any maximum of the density on a bond between two like atoms of a non-metal or metalloid to those atoms.", "Electrons between the atoms, as in an electride, count as an atom's unless the density has a maximum there.", "The remaining notes are on the crystal's structure and ground state.", "r²SCAN puts the magnetic metals Cr, Fe and Co too low in energy beside many of their compounds, so one that has been made can seem unstable, most of all where that element is among its competing phases.", "r²SCAN can give a metal moments that are too large, or that the real one lacks, and can choose the wrong order."], "structure": {"cell": {"a": 3.153, "c": 15.677}, "sites": [["Sc", "1a", 0, 0, 0], ["Sc", "2g", 0, 0, 0.2002], ["Sc", "2g", 0, 0, 0.4012], ["Co", "1d", 0.5, 0.5, 0.5], ["Ni", "2h", 0.5, 0.5, 0.1006], ["Ni", "2h", 0.5, 0.5, 0.2991]], "relaxed_in": "r²SCAN", "starting_structure": "a calculated one from the Alexandria database"}, "values": {"mean_charges_e": {"Sc": 1.47, "Co": -1.46, "Ni": -1.47}, "mean_basin_volumes_Å3": {"Sc": 10.8, "Co": 20.3, "Ni": 20.4}}, "ground_state": {"method": "r²SCAN", "program": "our DFT code", "energy_above_hull_meV_per_atom": 5, "magnetic_order": "antiferromagnetic"}, "run_times": {"this_property": ["Our DFT code, r²SCAN single point with Bader charges (20 atoms, 288 k-points, spin-polarised): 54 s on 16 vCPUs (AMD EPYC)."]}}